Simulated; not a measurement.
{"defect": "interstitial H", "place": "0.4 Å into the monolayer MoS₂ from interface 1, monolayer MoS₂ under amorphous SiO₂", "stack": "amorphous SiO₂ on monolayer MoS₂", "series": ["interstitial H in a stack of amorphous SiO₂ on monolayer MoS₂, by its depth at interface 1, monolayer MoS₂ under amorphous SiO₂"], "model": "The clean cell has 183 atoms and is 12.7 × 11.0 Å in the plane. It repeats 6 Å of monolayer MoS₂ and 16 Å of amorphous SiO₂, with no vacuum. The periodic stack alternates unstrained monolayer MoS₂ with amorphous SiO₂, whose outermost O atoms are 14 Å apart, across van der Waals gaps. The oxide's faces have 2.9 hydroxyl groups per nm². The oxide was melted and quenched alone, between flat walls, on the learned potential NEP89, and then annealed on the learned potential PET-MAD, while a restraint kept the film from polarising along the normal. This one was chosen from 8 that r²SCAN+rVV10 relaxed, by their energies, gaps, built-in fields and odd coordinations. r²SCAN+rVV10 aged it by keeping whichever of 84 local disturbances lowered it, and relaxed its atoms and its period. It is one model of many possible local structures.", "method": "Plane-wave PAW DFT in our DFT code, with waves that fade out about a cutoff of 510 eV and end at 561, the one k-point (¼, ¼, ¼) and 0.01 eV of Gaussian smearing. The meta-GGA r²SCAN and the screened hybrid HSE06 each relaxed all the atoms, at a fixed lattice. In this stack r²SCAN has rVV10 and HSE06 has D3(BJ), and the others have no dispersion. In the model that corrects for periodic images, the sheet has its bulk crystal's permittivities over one layer's spacing, and a further 0.6 Å of vacuum, with smoothed edges, parts it from the insulator on each side. That width was fitted to the far atoms' potentials in 58 charged states of such stacks with glasses, and in five with h-BN. The learned potential PET-MAD, which knows no charge, relaxed 72 starts near this site and proposed 25 forms. Rough neutral single points, and then the relaxed states' orbitals, suggested which charges could be stable with the Fermi level between about -1.6 and 3.7 eV on HSE06's scale below. No charge past ±4 was tried, nor past ±2 in a cell that differs from the clean one only by an O atom or an added H. r²SCAN relaxed the likeliest forms, and some that were built by rule, with the charge +1, 0 or −1. In each charge that it held, it also relaxed any new form among the lowest two that another learned potential found from those forms and 32 or more distortions. That search had two rounds, whose starts and forms are counted together, repeats included. The second had more and other distortions, and handed up to twice as many forms to r²SCAN. HSE06 relaxed the lowest of them and further starts, with the charge +1, 0 or −1. Each charge's lowest state was then solved again, in every functional, with a free spin and a search for lower electronic states. A charge counts only if it stays at the defect. Its periodic images are removed by this study's own solution of Komsa and Pasquarello's model, with a Gaussian charge and a fitted dipole between layers of calculated permittivity, lined up at the far atoms. As a check, HSE06 relaxed each state again in a cell of twice the area, without that search. A layer's band edges are calculated apart, in the same functional on a k-mesh, and lined up by the potential at its inner atoms. They are the bulk material's, and lack a thin layer's confinement, though a monolayer's are those of the lone sheet. A crystal's have r²SCAN's shift from spin–orbit coupling, which nothing else has, and a glass's lie in the tails of its bands. No energy has vibrations or temperature.", "known_errors": "Against 10 measured levels of dangling bonds at Si and SiC under SiO₂, HSE06 was 0.58 eV off on average (28% of the gap). That failed our check, as it did no better between like cases than predicting no change. On Si its +1/0 levels were on average 0.31 eV too low (28%), and its 0/−1 levels 0.13 eV too high (12%). On SiC those of a C adatom over a second-layer C, which may not be the measured centre, were 2.01 eV too high (62%). Against 46 measured levels of main-group defects in bulk crystals, placed in the middle of such stacks' channels, HSE06 gave a value for 43, and was 0.13 eV off on average (7% of the gap). That missed our marks, but beat predicting no change between like cases. Against 24 measured levels of transition metals placed likewise, HSE06 was 0.18 eV off on average (13% of the gap). That passed our check. Against 9 measured levels in insulators, which are less surely assigned, HSE06 gave a value for 7, and was 0.54 eV off on average (8% of the insulator's calculated gap), mostly too low. That missed our marks, but beat predicting no change between like cases. Against 36 measured valence offsets at insulators, HSE06 was 0.73 eV off on average (36% of their size), mostly too low. That missed our marks, but beat predicting no change between like cases. HSE06's isotropic hyperfine couplings were a median of 22% from 9 measured ones. That missed our marks, but beat predicting no change between like cases. This stack's HSE06 barrier for holes from MoS₂ into amorphous SiO₂, as a mean over its interfaces, is 1.17 eV (30%) under one laboratory's measurement. A 4×4 k-mesh moved r²SCAN's formation energies of seven defects by up to 0.03 eV (about 1%) in a stack on Si that is 12 Å wide, and a Si vacancy's by 0.18 eV (about 5%) in one of 11 Å. The search for forms had one round unless the method says two, and it can miss a lower one, above all in a glass. After one round, a harder search put some charge over 0.1 eV lower in r²SCAN in 18 of 70 random defects, by 0.55 eV on average (19% of those formation energies) and up to 1.3. After two, a third round did so in 8 of 50 others, by 0.47 eV on average (23% of those formation energies) and up to 1.0. A state with fewer than two unpaired electrons had our DFT code's light search for lower electronic states, and its standard one lowered none of 180 such states. In 139 defects, VASP's r²SCAN levels on the same structures differed by 0.02 eV on average (0.8% of the first layer's HSE06 gap).", "notes": ["In HSE06's charge +1 the whole sheet has slid along the film, as only so small a cell allows. That is in its energy.", "In HSE06's charge −1 one of the stack's own H atoms has left its bond (O95–H179) to form H₂, which makes another defect. Its energy and levels include that reaction.", "In charge +1 it lies 0.8 Å into the amorphous SiO₂ from interface 1, monolayer MoS₂ under amorphous SiO₂.", "In charge −1 it lies 1.4 Å into the amorphous SiO₂ from interface 1, monolayer MoS₂ under amorphous SiO₂."], "conventions": "Edges, levels and orbitals count from each functional's own valence edge of monolayer MoS₂, where that layer comes nearest to the defect. A formation energy has the Fermi level there, and exchanges atoms with H₂ molecules. Atoms keep their numbers in the clean stack. The near atoms' places count from the defect's centre, with z across the layers. Each is at its periodic image nearest that, so a bond may cross the cell's edge. An IAO charge is an atom's charge in our DFT code's intrinsic atomic orbitals. A distortion leaves out any shift of the whole sheet against the film.", "band_edges_eV": {"HSE06": {"monolayer MoS₂": {"valence": 0.0, "conduction": 2.12}, "amorphous SiO₂": {"valence": -2.7, "conduction": 4.77}}, "HISS": {"monolayer MoS₂": {"valence": 0.0, "conduction": 2.14}, "amorphous SiO₂": {"valence": -3.33, "conduction": 5.21}}, "TASK": {"monolayer MoS₂": {"valence": 0.0, "conduction": 1.76}, "amorphous SiO₂": {"valence": -2.31, "conduction": 6.18}}, "r²SCAN": {"monolayer MoS₂": {"valence": 0.0, "conduction": 1.73}, "amorphous SiO₂": {"valence": -2.07, "conduction": 4.18}}}, "lowest held charges as the Fermi level rises through the gap of monolayer MoS₂": {"HSE06": ["+1", "−1"], "HISS": ["+1", "0", "−1"], "TASK": ["+1", "−1"], "r²SCAN": ["+1", "−1"]}, "charge_transition_levels": [{"charges": "+1/0", "eV": {"HSE06": 1.82, "HISS": 1.77, "TASK": 1.38, "r²SCAN": 1.57}, "against monolayer MoS₂": {"in the gap": ["HSE06", "HISS", "TASK", "r²SCAN"]}, "in_HSE06": {"both_charges_can_be_the_lowest": false, "mass_weighted_distortion_angstrom_root_u": 4.9, "note": "The two charges differ in their bonds, so the distortion and any relaxation energy include that rebonding, which may have a barrier.", "from the edges of monolayer MoS₂, eV": {"over_valence": 1.82, "under_conduction": 0.3}, "from the edges of amorphous SiO₂, eV": {"over_valence": 4.52, "under_conduction": 2.95}, "at the fixed atoms of charge 0": {"vertical_level_eV": 0.59, "relaxation_energy_eV": 1.23}, "eV in a cell of twice the area": 1.74}}, {"charges": "+1/−1", "eV": {"HSE06": 1.66, "HISS": 1.82, "TASK": 1.03, "r²SCAN": 1.3}, "against monolayer MoS₂": {"in the gap": ["HSE06", "HISS", "TASK", "r²SCAN"]}, "in_HSE06": {"both_charges_can_be_the_lowest": true, "note": "The two charges differ in their bonds, so the distortion and any relaxation energy include that rebonding, which may have a barrier.", "from the edges of monolayer MoS₂, eV": {"over_valence": 1.66, "under_conduction": 0.46}, "from the edges of amorphous SiO₂, eV": {"over_valence": 4.36, "under_conduction": 3.11}, "eV in a cell of twice the area": 1.66}}, {"charges": "0/−1", "eV": {"HSE06": 1.5, "HISS": 1.87, "TASK": 0.67, "r²SCAN": 1.04}, "against monolayer MoS₂": {"in the gap": ["HSE06", "HISS", "TASK", "r²SCAN"]}, "in_HSE06": {"both_charges_can_be_the_lowest": false, "mass_weighted_distortion_angstrom_root_u": 7.0, "note": "The two charges differ in their bonds, so the distortion and any relaxation energy include that rebonding, which may have a barrier.", "from the edges of monolayer MoS₂, eV": {"over_valence": 1.5, "under_conduction": 0.62}, "from the edges of amorphous SiO₂, eV": {"over_valence": 4.2, "under_conduction": 3.27}, "at the fixed atoms of charge 0": {"vertical_level_eV": 2.12, "relaxation_energy_eV": 0.62}, "eV in a cell of twice the area": 1.59}}], "U = E(q+1) + E(q−1) − 2E(q), in eV, by q": {"0": {"HSE06": -0.32, "HISS": 0.1, "TASK": -0.71, "r²SCAN": -0.52}}, "charge_states": [{"charge": "+1", "formation_energy_eV": {"HSE06": -0.32, "HISS": -0.26, "r²SCAN": 0.02}, "in_HSE06": {"net_spin_moment_mu_B": 0, "atoms": [{"atom": "H184", "bonds_angstrom": {"O149": 0.987}, "iao_charge": 0.41}], "new_bonds_angstrom": {"O149–H184": 0.99}, "largest_move_of_a_host_atom_angstrom": {"within 5 Å": 0.51, "beyond": 0.5}, "included_correction_for_periodic_images_eV": 0.17, "near_atoms_angstrom": {"S13": [-1.39, -0.62, -1.05], "S24": [1.81, -0.63, -1.04], "S27": [0.21, 2.12, -1.05], "H177": [-2.63, 0.54, 1.3], "Mo23": [0.21, -1.53, -2.57], "Mo26": [-1.38, 1.21, -2.59], "Mo38": [1.81, 1.2, -2.58], "S10": [0.19, -3.38, -1.04], "H184": [-0.69, -3.45, 1.14], "S15": [-2.97, 2.13, -1.07], "O93": [-3.39, 0.51, 1.9], "O149": [-1.1, -3.48, 2.04], "H176": [3.01, 2.73, 1.06], "Mo12": [-2.96, -1.53, -2.61], "S14": [-1.36, -0.62, -4.13], "S4": [-2.96, -3.36, -1.09], "S43": [-4.55, -0.63, -1.07]}}, "change of HSE06's formation energy in a cell of twice the area, eV": 0.08, "higher_forms_without_the_electronic_search": {"r²SCAN": [{"eV_higher": 0.42, "net_spin_moment_mu_B": 0, "new_bonds_angstrom": {"S13–H184": 1.36}}, {"eV_higher": 0.45, "net_spin_moment_mu_B": 0, "new_bonds_angstrom": {"O106–H184": 0.98}}]}}, {"charge": "0", "formation_energy_eV": {"HSE06": 1.51, "HISS": 1.51, "r²SCAN": 1.58}, "in_HSE06": {"net_spin_moment_mu_B": 1, "atoms": [{"atom": "H184", "bonds_angstrom": {"S13": 1.377}, "iao_charge": 0.1}, {"atom": "Mo12", "bonds_angstrom": {"S14": 2.359, "S44": 2.361, "S5": 2.371, "S4": 2.385, "S43": 2.395, "S13": 2.709}, "iao_charge": 0.4, "iao_charge_in_the_clean_stack": 0.41}], "new_bonds_angstrom": {"S13–H184": 1.38}, "largest_move_of_a_host_atom_angstrom": {"within 5 Å": 1.09, "beyond": 0.1}, "hirshfeld_spins": {"Mo12": 0.68, "S13": 0.11}, "hyperfine_couplings_MHz": [{"atom": "H184", "isotope": "H-1", "isotropic": 211.3, "principal_values": [210.4, 210.7, 212.8]}, {"atom": "S13", "isotope": "S-33", "isotropic": 141.4, "principal_values": [129.6, 143.2, 151.5]}, {"atom": "Mo12", "isotope": "Mo-95", "isotropic": 38.4, "principal_values": [3.3, 32.3, 79.5]}, {"atom": "Mo9", "isotope": "Mo-95", "isotropic": -5.0, "principal_values": [-8.8, -4.4, -1.7]}], "localised_orbitals": [{"eV": 0.58, "spin": "up", "filling": 1.0, "share_on_the_near_atoms": 0.74, "largest_shares": {"Mo12": 0.37, "S13": 0.1, "H184": 0.08}}], "included_correction_for_periodic_images_eV": 0.0, "near_atoms_angstrom": {"H184": [0.0, 0.0, 0.0], "S13": [-0.86, -0.49, -0.96], "S24": [2.24, -0.56, -1.12], "S27": [0.64, 2.22, -1.12], "Mo23": [0.63, -1.47, -2.63], "Mo26": [-0.97, 1.28, -2.62], "S10": [0.62, -3.33, -1.12], "S15": [-2.58, 2.2, -1.13], "Mo38": [2.21, 1.27, -2.67], "H177": [-3.61, 0.28, 0.99], "O93": [-3.54, 0.46, 1.93], "Mo12": [-2.6, -1.5, -2.77], "O149": [-1.24, -3.39, 2.13], "H176": [3.12, 2.72, 0.98], "S14": [-0.96, -0.55, -4.16], "S43": [-4.14, -0.57, -1.18], "S4": [-2.57, -3.29, -1.19], "S44": [-4.17, -0.55, -4.25], "S5": [-2.55, -3.34, -4.26]}}, "change of HSE06's formation energy in a cell of twice the area, eV": 0.0, "higher_forms_without_the_electronic_search": {"r²SCAN": [{"eV_higher": 0.33, "net_spin_moment_mu_B": 1, "new_bonds_angstrom": {"S13–H184": 1.36}}, {"eV_higher": 1.52, "net_spin_moment_mu_B": 1, "new_bonds_angstrom": {"S4–O149": 2.09, "Si71–H184": 1.47}, "broken_bonds_angstrom": {"Si71–O149": 3.83}}]}}, {"charge": "−1", "formation_energy_eV": {"HSE06": 3.01, "HISS": 3.37, "r²SCAN": 2.63}, "in_HSE06": {"net_spin_moment_mu_B": 0, "atoms": [{"atom": "H184", "bonds_angstrom": {"H177": 0.751}, "iao_charge": -0.03}, {"atom": "O93", "bonds_angstrom": {"H179": 1.053, "Si60": 1.575}, "bond_angles_degrees": [126.5], "iao_charge": -0.9, "iao_charge_in_the_clean_stack": -0.85}, {"atom": "H177", "bonds_angstrom": {"H184": 0.751}, "iao_charge": 0.03, "iao_charge_in_the_clean_stack": 0.42}, {"atom": "O95", "bonds_angstrom": {"Si87": 1.554}, "iao_charge": -0.99, "iao_charge_in_the_clean_stack": -0.87}, {"atom": "H179", "bonds_angstrom": {"O93": 1.053}, "iao_charge": 0.38, "iao_charge_in_the_clean_stack": 0.41}], "new_bonds_angstrom": {"O93–H179": 1.05, "H177–H184": 0.75}, "broken_bonds_angstrom": {"O93–H177": 3.08, "O95–H179": 1.42}, "largest_move_of_a_host_atom_angstrom": {"within 5 Å": 3.03, "beyond": 0.31}, "included_correction_for_periodic_images_eV": 0.19, "near_atoms_angstrom": {"S13": [-0.96, -0.63, -1.08], "S27": [0.63, 2.12, -1.08], "S24": [2.22, -0.63, -1.08], "Mo26": [-0.97, 1.21, -2.62], "Mo23": [0.63, -1.54, -2.62], "S15": [-2.55, 2.12, -1.08], "S10": [0.63, -3.37, -1.09], "Mo38": [2.22, 1.2, -2.62], "Mo12": [-2.54, -1.54, -2.63], "O93": [-3.53, 0.59, 1.9], "H176": [3.03, 2.48, 1.17], "O149": [-1.29, -3.41, 2.1], "S14": [-0.95, -0.62, -4.16], "S43": [-4.13, -0.63, -1.09], "S4": [-2.54, -3.36, -1.11], "Si60": [-3.74, -0.69, 2.79], "H179": [-4.11, 1.46, 1.92], "H184": [-2.03, 3.91, 1.82], "H177": [-2.69, 3.55, 1.88], "O95": [-4.88, 2.66, 1.9], "Si87": [-6.09, 2.85, 2.86]}}, "change of HSE06's formation energy in a cell of twice the area, eV": 0.08, "higher_forms_without_the_electronic_search": {"r²SCAN": [{"eV_higher": 0.46, "net_spin_moment_mu_B": 0, "new_bonds_angstrom": {"S24–H184": 1.41}}, {"eV_higher": 0.5, "net_spin_moment_mu_B": 0, "new_bonds_angstrom": {"S10–H184": 1.42}}, {"eV_higher": 0.57, "net_spin_moment_mu_B": 0, "new_bonds_angstrom": {"S13–H184": 1.41}}, {"eV_higher": 0.79, "net_spin_moment_mu_B": 0, "new_bonds_angstrom": {"Si60–H184": 1.49}}, {"eV_higher": 0.82, "net_spin_moment_mu_B": 0, "new_bonds_angstrom": {"Si75–H184": 1.54}}, {"eV_higher": 1.17, "net_spin_moment_mu_B": 0, "new_bonds_angstrom": {"Si71–H184": 1.46}, "broken_bonds_angstrom": {"Si71–O149": 3.53}}, {"eV_higher": 1.25, "net_spin_moment_mu_B": 0, "new_bonds_angstrom": {"Si56–H184": 1.55}}]}}], "agreement_of_the_functionals": {"formation_energies_of_one_sign": "2 of 3"}, "run_times": ["r²SCAN relaxation in our DFT code, 17 runs (183 to 184 atoms): 63 to 867 s each on 16 vCPUs (AMD EPYC, AMD EPYC 9755, Intel Xeon, Intel Xeon Platinum 8259CL).", "search of the defect's forms with the learned potential PET-MAD, 2 runs (184 atoms): 268 to 358 s each on 16 vCPUs (Intel Xeon).", "r²SCAN single point with a search for lower states in our DFT code (183 atoms): 199 s on 16 vCPUs (AMD EPYC).", "r²SCAN rough single points on the proposed forms in our DFT code, 7 runs (184 atoms): 23 to 133 s each on 16 vCPUs (AMD EPYC, AMD EPYC 9755, Intel Xeon, Intel Xeon 6975P-C).", "relaxations with a learned potential, and not DFT, 6 runs (184 atoms): 5 to 16 s each on one shared H100.", "r²SCAN single point with a search for lower states in our DFT code, 3 runs (184 atoms): 13 to 18 s each on one H100.", "r²SCAN relaxation in our DFT code, 15 runs (183 to 184 atoms): 15 to 38 s each on one H100.", "HSE06 relaxation in our DFT code (183 atoms): 453 s on 16 vCPUs (AMD EPYC).", "HSE06 single point with a search for lower states in our DFT code (183 atoms): 909 s on 16 vCPUs (AMD EPYC).", "HSE06 relaxation in our DFT code, 6 runs (184 to 367 atoms): 19 to 57 s each on one H100.", "HSE06 single point with a search for lower states in our DFT code, 5 runs (184 atoms): 36 to 52 s each on one H100.", "HISS single point with a search for lower states in our DFT code, 3 runs (184 atoms): 58 to 59 s each on one H100.", "HISS single point with a search for lower states in our DFT code (183 atoms): 1,029 s on 16 vCPUs (AMD EPYC).", "TASK single point with a search for lower states in our DFT code, 3 runs (184 atoms): 14 to 18 s each on one H100.", "TASK single point with a search for lower states in our DFT code (183 atoms): 193 s on 16 vCPUs (AMD EPYC).", "HSE06 relaxation in our DFT code (366 atoms): 61 s on one H200."]}